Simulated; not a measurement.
{"property": "XPS core-level shifts at a defect", "host": "orthorhombic Si₂N₂O", "formula": "Si2N2O", "space_group": "Cmc2_1", "defect": "a vacancy of O", "symbol": "v_O(+2)", "charge": 2, "series": ["Core-level shifts of the host's atoms around native defects in orthorhombic Si₂N₂O"], "method": "Every value is calculated by DFT, and not measured, in the plane-wave PAW program VASP 6.6.1. The cell has 160 sites, on a lattice from r²SCAN in our DFT code, with one mean-value k-point, a cutoff of 410 eV and the PAW files N, O and Si_GW. The start is the lowest state of this charge in an earlier search of many sites, shapes and spins, in r²SCAN and HSE06. Its relaxation is in the meta-GGA r²SCAN, as a closed shell. That state's bonds, charges and core levels are used to choose at most three atoms, within 5.5 Å of the defect. On that structure, r²SCAN, the screened hybrid HSE06 and the GGA PBEsol give each one's binding energy as the difference of two total energies (ΔSCF), without and with a whole core hole. Its electron leaves the cell, the valence electrons relax, and the atoms and the other core electrons are held. The hole has no spin, and there is no spin–orbit coupling. Such an energy holds a constant of the PAW file, so only its shift is given, from a reference in the same supercell. Our own code aligns each cell with the perfect one by its far atoms' core levels, and takes out the potential of a charged defect's images, as Kumagai and Oba's point charges (Phys. Rev. B 89, 195205) in the crystal's calculated static permittivity. Bader charges are from critic2, with the smooth valence density summed in the whole density's basins, so they can differ from all-electron ones. The warm-ups start from neutral atoms' density, which in a charged cell draws a harmless warning from VASP's mixer (BRMIX).", "definitions": "A positive shift is to a higher binding energy. It's that between two peaks of one sample, with one Fermi level, in the limit of few defects. A defect that moves the Fermi level also moves all the peaks together, which isn't counted. A charged defect's own potential is counted, with no screening by free carriers or by a nearby defect of the other sign. The initial-state part is from the Kohn–Sham core level in the ground state, and the screening part is the rest, which is negative where the electrons screen the hole better than at the reference. The final state is the one that an SCF with a closed shell reached, and there are no satellites, widths or intensities. Few atoms lie beside a dilute defect, so a shift doesn't show that its peak could be seen. A small v is a vacancy.", "lab_check": "This method missed its lab check, whose mark was a mean miss of 25%. On 36 shifts of a host's atom with one or two known bonds changed, r²SCAN's mean miss was 0.63 eV, or 56% of the measured shifts' mean size (59% in HSE06 and 52% in PBEsol). Of the 34 that were measured at 0.3 eV or more, it gave 33 the right sign and 1 almost no shift, but it gave the smaller shift of Si–H in silicon the wrong sign. All are lines of O, C, Si, Ge or As, so no metal's line was checked, and none was measured at a lone defect in a bulk crystal. They are of the same bond at a surface, at an interface or in a film, where its strain, screening and charge differ. Our shift was too large in 13 of the 14 where our defect was charged (mostly O–H), and too small in 15 of the 22 where it was neutral. On 6 shifts between two forms of a guest, mostly in heavily doped or implanted samples, r²SCAN's mean miss was 2.55 eV (89%), with every sign right. Most of that miss is from two shifts in SiO₂ between forms of opposite charge, which it made about 2.5 times too large.", "known_error": "In our tests in r²SCAN, a cell about twice as large moved 35 shifts at 16 charged defects by a mean 0.02 eV (1.5% of their mean size) and at most 0.08, and 12 shifts at 6 neutral ones by a mean 0.04 eV (6%) and at most 0.15, at a deep defect in silicon. A cutoff of 600 eV with harder PAW files for the light elements moved 20 shifts by a mean 0.01 eV (0.7%). Like atoms' core levels in the perfect cells differ by up to 0.04 eV, and mostly by under 0.01, so a shift of under 0.1 eV means little. Searching 61 defects again, with three times the random moves, found a lower state at 7 of their 183 stable charges (4%).", "notes": ["Any electrons in the empty site are counted in its neighbours' Bader charges, and can be shared out unevenly among like atoms, so only their sum is reliable.", "In our tests on a few gas molecules, the frozen core of this PAW file for Si made Si 2p shifts about 10% larger than all-electron ΔSCF's in PySCF with bonds to F or Cl, and about 20% with bonds to O."], "lines": [{"line": "Si 2p", "atom": "Si1", "which": "the Si whose bonds the defect changes most, or one of several such, which is on or near a site of its own, 2.2 Å from the nearest part of the defect", "neighbours_in_r²SCAN": "3 N at 1.65 Å", "Bader_charge_in_r²SCAN_e": 2.95, "against": "the line of Si in the perfect crystal", "shift_eV": {"r²SCAN": 1.67, "HSE06": 1.82, "PBEsol": 1.65}, "agreement_between_methods": "The three methods agree on the sign. They span 0.17 eV, or 10% of their mean size.", "parts_in_r²SCAN_eV": {"initial_state": 1.89, "screening": -0.22}, "alignment_and_images_included_in_r²SCAN_eV": 1.01, "reference_sites_in_r²SCAN": [{"neighbours": "1 O at 1.63 Å and 3 N at 1.72 to 1.73 Å", "Bader_charge_e": 3.13}]}, {"line": "N 1s", "atom": "N4", "which": "of the N at and around the defect, the one with the largest initial-state shift, which is on or near a site of its own, 2.7 Å from the nearest part of the defect", "neighbours_in_r²SCAN": "3 Si at 1.64 to 1.77 Å", "Bader_charge_in_r²SCAN_e": -2.28, "against": "the line of N in the perfect crystal", "shift_eV": {"r²SCAN": 2.03, "HSE06": 2.05, "PBEsol": 1.95}, "agreement_between_methods": "The three methods agree on the sign. They span 0.10 eV, or 5% of their mean size.", "parts_in_r²SCAN_eV": {"initial_state": 2.18, "screening": -0.15}, "alignment_and_images_included_in_r²SCAN_eV": 1.0, "reference_sites_in_r²SCAN": [{"neighbours": "3 Si at 1.72 to 1.73 Å", "Bader_charge_e": -2.31}]}, {"line": "O 1s", "atom": "O10", "which": "of the O at and around the defect, the one with the largest initial-state shift, which is on or near a site of its own, 3.3 Å from the nearest part of the defect", "neighbours_in_r²SCAN": "2 Si at 1.62 Å", "Bader_charge_in_r²SCAN_e": -1.63, "against": "the line of O in the perfect crystal", "shift_eV": {"r²SCAN": 1.31, "HSE06": 1.32, "PBEsol": 1.29}, "agreement_between_methods": "The three methods agree on the sign. They span 0.03 eV, or 2% of their mean size.", "parts_in_r²SCAN_eV": {"initial_state": 1.3, "screening": 0.01}, "alignment_and_images_included_in_r²SCAN_eV": 0.98, "reference_sites_in_r²SCAN": [{"neighbours": "2 Si at 1.63 Å", "Bader_charge_e": -1.64}]}], "structure_in_r²SCAN": {"shape": "A 2-fold site of O is empty.", "largest_force_eV_per_Å": 0.02, "triplet_above_the_closed_shell_at_this_structure_and_k_point_eV": 3.74, "nearest_and_most_shifted_atoms": {"columns": "atom, x, y and z (Å from the defect's middle), Bader charge (e), and initial-state shift (eV; N 1s, O 1s and Si 2p) from its own site in the perfect crystal, or for one of the defect's own atoms from its reference", "rows": ["Si1 -2.133 0.432 -0.289 +2.95 +1.89", "Si2 2.136 0.429 -0.290 +2.95 +1.89", "N3 -2.511 -0.942 0.533 -2.28 +2.18", "N4 2.523 -0.941 0.534 -2.28 +2.18", "N5 1.995 1.867 0.510 -2.29 +2.05", "N6 -1.998 1.871 0.512 -2.29 +2.05", "N7 -2.020 0.482 -1.934 -2.27 +2.03", "N8 2.020 0.479 -1.936 -2.27 +2.03", "O9 0.000 2.224 -2.392 -1.64 +1.28", "O10 -0.001 2.301 2.327 -1.63 +1.30", "Si11 1.584 1.988 2.203 +3.13 +1.35", "Si12 -1.586 1.990 2.204 +3.13 +1.36", "N13 -1.933 0.471 2.934 -2.31 +1.20", "N14 1.935 0.471 2.934 -2.31 +1.19", "Si15 1.575 2.011 -2.692 +3.13 +1.34", "Si16 -1.578 2.015 -2.691 +3.13 +1.34"]}, "primitive_cell_Å": ["0.0000 0.0000 4.8559", "4.4423 2.7505 0.0000", "-4.4423 2.7505 0.0000"], "supercell_matrix": [[-2, 2, 1], [-2, -2, -1], [0, -2, 1]], "nearest_image_Å": 13.5}, "run_times": ["r²SCAN relaxation in VASP, with core levels and a triplet's single point (159 atoms): 841 s on 16 vCPUs (AMD EPYC).", "r²SCAN relaxation of the perfect cell in VASP, with core levels (160 atoms): 292 s on 16 vCPUs (AMD EPYC).", "r²SCAN single point in VASP, and its Bader charges in critic2, 2 runs (159 to 160 atoms): 220 to 393 s each on 16 vCPUs (AMD EPYC).", "r²SCAN single points without a core hole and with each, in VASP, from a semilocal warm-up, 4 runs (159 to 160 atoms): 330 to 970 s each on 16 vCPUs (AMD EPYC).", "HSE06 single point without a core hole, in VASP, from a semilocal warm-up, 2 runs (159 to 160 atoms): 838 to 842 s each on 16 vCPUs (AMD EPYC, Intel Xeon).", "HSE06 single point with a core hole, in VASP, from a semilocal warm-up, 6 runs (159 to 160 atoms): 564 to 1,283 s each on 16 vCPUs (AMD EPYC, Intel Xeon).", "PBEsol single points without a core hole and with each, in VASP, from a semilocal warm-up, 4 runs (159 to 160 atoms): 149 to 491 s each on 16 vCPUs (AMD EPYC).", "PBEsol single point without a core hole, in VASP, from a semilocal warm-up (160 atoms): 70 s on 16 vCPUs (AMD EPYC)."]}